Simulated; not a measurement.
{"formula": "YMg4Co", "space_group": "Pmma", "property": "magnetocrystalline anisotropy and orbital moments", "method": {"name": "r²SCAN with spin–orbit coupling, in the projected form, by second variation, summed by tetrahedra", "program": "dft", "known_error": "On 20 ferromagnetic metals in our tests, given their measured structures and orders, it had the measured easy direction for 16 and the anisotropy constant within a factor of two for 10, but another order can reverse its sign. r²SCAN has no unique form for spins that can tilt. On 60 random magnets with small cells, in the DFT code but with smearing, older PAW data and coarser k-meshes, the spin–orbit part in its multicollinear form, which we trust less, differed from the projected form's by a median of 21%, and had the other sign for 6. In the projected form, second variation came within 10% of self-consistent runs for 56 of the 58 of those that had both."}, "notes": ["The anisotropy is for 0 K, and includes the dipolar energy. We haven't tested the orbital moments against measurements.", "An element's sites are numbered as they come in the structure.", "The remaining notes are on the crystal's structure and ground state.", "r²SCAN puts the magnetic metals Cr, Fe and Co too low in energy beside many of their compounds, so one that has been made can seem unstable, most of all where that element is among its competing phases.", "r²SCAN can give a metal moments that are too large, or that the real one lacks, and can choose the wrong order."], "values": {"anisotropy_constant_MJ_per_m3": 0.069, "anisotropy_energy_meV_per_magnetic_atom": 0.056, "easy_axis": "b", "hard_axis": "a", "direction_is_clear_of_the_k_point_error": true, "spin_magnetisation_T": 0.08, "orbital_moments_μB": {"spins along b": {"Y": -0.011, "Mg1": -0.002, "Co": 0.07}, "spins along c": {"Y": 0.0, "Mg1": -0.001, "Co": 0.083}}}, "structure": {"cell": {"a": 8.693, "b": 4.063, "c": 7.363}, "sites": [["Y", "2e", 0.25, 0, 0.4101], ["Mg", "2a", 0, 0, 0], ["Mg", "2f", 0.25, 0.5, 0.0458], ["Mg", "4j", 0.0624, 0.5, 0.6947], ["Co", "2e", 0.25, 0, 0.7874]], "relaxed_in": "r²SCAN", "starting_structure": "a guess, made by putting other elements into a known structure and scaling its cell"}, "ground_state": {"method": "r²SCAN", "program": "dft", "energy_above_hull_meV_per_atom": 89, "magnetic_order": "ferromagnetic"}, "notes_on_the_results": {"notes": ["Spin–orbit coupling is added to the collinear state by second variation. In r²SCAN the spin moments within atomic spheres are Y −0.11, Co 1.42 μB.", "The easiest direction is b. Spins along c cost 0.056 meV per magnetic atom more, and along a, the hardest, 0.193. The barrier between the first two is K = 0.069 MJ/m³, to within about 0.016 from the k-points and how they are summed.", "In meV per magnetic atom, the energy along c less that along b is made of +0.056 from spin–orbit coupling in second variation with smearing, −0.005 from removing the smearing and +0.005 from the dipolar fields between the atoms (without a sample's shape). Half the change in each element's spin–orbit energy is Y +0.003, Mg −0.002, Co +0.053. That splits what two elements cause together equally between them, and would add up to the first part if second order were exact.", "Orbital moments are means over a site's atoms, projected on orthogonalised (Löwdin) atomic orbitals, in second variation, and positive where parallel to the atom's spin.", "The anisotropy field 2|K|/M would be 2.07 T and the hardness 3.50, but no field, magnetic hardness or energy product is given as a value where μ₀M is under 0.2 T.", "The dipolar part is summed over the spin density of the run without spin–orbit coupling. It leaves out each atom's field on itself, taking an atom to be all the points that lie nearest to it. With touching spheres as the atoms, it would be +0.007 meV per magnetic atom, in place of +0.005.", "In its projected form, r²SCAN sees the spin density only along the direction that is being tested, so a tilt of the spins away from that direction has no exchange field.", "The finest k-mesh has 1,800 points. The directions' energies are summed on it by tetrahedra, which have no smearing but converge more slowly with the k-mesh. The density, the spin and orbital moments and the elements' shares have a Gaussian smearing of 0.1 eV. The PAW data and the cutoff, of 561 eV, are the defaults of the DFT code."]}, "run_times": {"this_property": ["r²SCAN single point (12 atoms, 225 k-points, spin-polarised): 96 s on 4 vCPUs (Intel Xeon).", "NumPy and SciPy, dipolar sum over the spin density: 16 s on 4 vCPUs (Intel Xeon).", "r²SCAN single point with force-theorem magnetic anisotropy, continued from the converged state (12 atoms, 225 k-points, 1,800-point k-mesh for the non-self-consistent bands, spin-polarised): 13 min on 4 vCPUs (Intel Xeon).", "Together these used 58 vCPU-minutes."]}}